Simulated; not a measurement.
{"formula": "CaPdCuAs2", "space_group": "I-4m2", "property": "orbital make-up of the electronic states", "method": {"name": "r²SCAN, with Löwdin's projections of the states", "program": "our DFT code", "known_error": "In our tests on 61 crystals, our DFT code and VASP agreed within 0.05 eV on a centre and 1 point on a share nine times in ten, but another choice of orbitals often changes a share by 10 to 60% of itself, and typically moves a centre by 0.1 eV, or by 0.3 for an early metal's d and 0.7 for a metal's p."}, "notes": ["Our DFT code projects the states on free atoms' orbitals, made orthogonal by Löwdin's method, and our own script averages over energy, so counts and shares are approximate.", "A shell's centre is the mean energy of the middle 80% of its filled states, over all its element's atoms, and its marks are the means around their 10% and 90% points. Its count includes its share of the bonds, so a formally empty shell has one too.", "Energies are from the Fermi level, and states are counted down to −12 eV, or −17 for As 4s and As 4p. A shell may have gaps between its marks, so its centre is a mean and needn't be a level. Weight in a distant band can pull a mark far out, and the centre too.", "Densities of states are of both spins, and are converged to about 5%, except beside narrow peaks and in dips. Those at the Fermi level are averaged over about 0.1 eV, so beside a steep edge they take in its tail.", "The rest of the states lies in shells that aren't named, such as most elements' outer s, or in no orbital, as between the atoms. Most metals' empty p shells aren't projected on, so their neighbours' counts and shares take in part of that weight.", "The empty d shell of Ca is projected on for the shares, and not for the counts.", "The d shell of Ca is wide enough to take in part of the neighbours' states, so its weight at the Fermi level can be too high."], "structure": {"cell": {"a": 4.18, "c": 10.459}, "sites": [["Ca", "2a", 0, 0, 0], ["Pd", "2c", 0, 0.5, 0.25], ["Cu", "2d", 0, 0.5, 0.75], ["As", "4e", 0, 0, 0.3813]], "relaxed_in": "r²SCAN", "starting_structure": "a calculated one from the Alexandria database"}, "values": {"filled_shells": {"Pd 4d": {"electrons_per_atom": 9.4, "centre_eV": -3.54, "lower_mark_eV": -5.4, "upper_mark_eV": -1.5}, "Cu 3d": {"electrons_per_atom": 9.8, "centre_eV": -3.26, "lower_mark_eV": -4.4, "upper_mark_eV": -2.0}, "As 4s": {"electrons_per_atom": 1.7, "centre_eV": -11.86, "lower_mark_eV": -13.4, "upper_mark_eV": -5.5}, "As 4p": {"electrons_per_atom": 4.0, "centre_eV": -4.13, "lower_mark_eV": -6.7, "upper_mark_eV": -1.0}}, "states_at_the_fermi_level_per_eV_per_atom": 0.24, "mean_states_per_eV_per_atom_in_ranges_from_the_fermi_level": {"−1.5 to 0 eV": 0.46, "−0.3 to 0 eV": 0.27, "0 to 0.3 eV": 0.22, "0 to 1.5 eV": 0.29}, "shares_at_the_fermi_level_percent": {"As 4p": 47, "Pd 4d": 20, "Ca 3d": 11, "Cu 3d": 8, "As 4s": 5, "the rest": 8}, "states_at_the_fermi_level_per_eV_per_atom_of_its_element": {"Ca 3d": 0.14, "Pd 4d": 0.24, "Cu 3d": 0.094, "As 4s": 0.031, "As 4p": 0.28}}, "ground_state": {"method": "r²SCAN", "program": "our DFT code", "energy_above_hull_meV_per_atom": 40, "magnetic_order": "none"}, "notes_on_the_results": {"notes": ["Within 1.5 eV of the Fermi level the density of states, per eV and atom and averaged over about 0.1 eV, is highest (0.74) at −1.35 eV. Within 1.5 eV of the Fermi level it is lowest (0.21) at +0.25 eV."]}, "run_times": {"this_property": ["Our DFT code, r²SCAN single point with density of states, 2 runs (5 atoms, 9×9×9 k-mesh, 17×17×17 k-mesh for the density of states): 47 to 55 s each on 4 vCPUs (AMD EPYC).", "Of these, the runs added for the analysis of the shells (methods run: r²SCAN) used 3.1 vCPU-minutes.", "Of these, the runs added for the analysis of the Fermi level (methods run: r²SCAN) used 3.7 vCPU-minutes.", "A calculation may also rest on runs that weren't added for it."]}}